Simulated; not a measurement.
{"title": "The binding of Mn–O pairs in Rh", "host": {"structure": "face-centred cubic", "space_group": "Fm-3m (225)", "sites_in_the_supercell": 108, "its_shortest_side_Å": 11.4}, "method": "Plane-wave PAW DFT in VASP 6.6.1, at 0 K and with no zero-point energy, in one periodic supercell of the ideal crystal. The learned potential PET-MAD proposed starts, and r²SCAN relaxed them. PBEsol and RPBE are single points on those structures, scaled to each one's own volume, and might themselves prefer others. All three share r²SCAN's corrections for a denser k-mesh and for elastic images. Relaxations were at a fixed lattice, at 420 eV on a 2×2×2 shifted mesh. The pairs' began shaken, and any symmetry that they nearly ended with was then made exact. The guests' values are from final single points at 500 eV, on a 4×4×4 shifted mesh, with Gaussian smearing of 0.2 eV extrapolated to none. The denser mesh is 6×6×6 shifted, with r²SCAN's density held, so VASP warns of its stress and forces, which aren't used. The potential relaxed 35 placings of the pair, and r²SCAN 3 of those: the nearest few, and the potential's lowest. So a lower form, or a bound one further apart, can have been missed. Sites are compared without the correction for images, with a replaced atom going to the bulk. Alone, Mn was relaxed with spin. The pairs were relaxed with spin, from one set of starting moments. A run with spin began with a few cycles of PBEsol+U, which aren't meant to converge, so that its moments started full. No value has a U.", "definitions": "A binding energy is the total energy of the two lone guests' cells, less that of the pair's cell and the perfect one, so it's positive where they attract. It's corrected for each cell's elastic energy with its periodic images, by point dipoles in an anisotropic continuum, from r²SCAN's stresses and stiffness in all three methods. Each guest is on the site that r²SCAN found lowest for it alone, of those listed as tried, and may shift in a pair. Only the lowest place of each sort is given, and another, such as a second kind of void, can lie within 0.03 eV. The host lacks only the atoms that the guests replace. No further vacancy, antisite or third guest takes part, and nothing precipitates, though any of those may lie far lower. Spins are collinear, with no spin–orbit coupling. A relaxation volume is that by which the free crystal would swell, and a moment is that in the atom's own sphere. A guest's neighbours are the host's atoms up to 0.35 Å beyond its nearest. A lone guest's offset of under 0.1 Å from its site may only be left from a shaken start.", "lab_check": "Pairs of a substitutional and an interstitial guest missed our mark against measurements. For O with Ti, V and Ta in Nb, r²SCAN binds too weakly by 0.19, 0.14 and 0.24 eV (27, 25 and 80%), so its mean error is 37% of their mean binding, where the mark was 30%. The signs and the order are right. Those measurements (Lauf and Altstetter, Acta Metall. 27, 1979) rest on a model of trapping in alloys of a few per cent. No other host, and no interstitial but O, was checked.", "known_errors": "The cell's size is probably the largest error. Going from 108 to 256 atoms moved r²SCAN's binding energy of the closest pair by 0.004 eV (2%) for Al–Al in Cu and 0.005 (10%) for Cu–Cu in Al, but by 0.08 (48%) for Ti–O in Al, whose greatest fell by 0.06 (60%). So one of under about 0.1 eV may be the cell's, even where the methods agree. Relaxing at the coarser settings can leave 0.02 eV, which is 20% of a weak binding of 0.1 eV. In five cases, denser meshes moved r²SCAN's by up to 0.024 eV (at most 14% of a case's largest), and the other two methods', with the shared correction, by up to 0.04 (at most 42%). In two, a higher cutoff with harder datasets moved them by up to 0.008 eV (5%). Those tests moved a lone guest's relaxation volume by up to 1.3 Å³ (20%). A harder search with the same potential, from another seed, found no lower pair in 6 of 6 cases. All these tests were in Al or Cu, but for one of the self-consistent mesh in Mo. Halving the smearing moves a binding energy by 0.005 eV on average (5% of a weak one), and by up to 0.025. No second code has repeated these values.", "host's_volume_per_atom_Å³": {"r²SCAN": 13.77, "PBEsol": 13.5, "RPBE": 14.31}, "lone_guests_in_r²SCAN": {"Mn": {"site": "in place of Rh", "neighbours_Å": "12 Rh at 2.69", "off_its_site_Å": 0.0, "Bader_charge": 0.89, "moment_μB": 3.72, "relaxation_volume_Å³": 0.0, "principal_elastic_dipoles_eV": [0.1, 0.1, 0.1]}, "O": {"site": "between the sites", "other_sites_tried_eV_above_it": {"off-centre in a vacancy of Rh": 0.26}, "neighbours_Å": "4 Rh at 1.91", "Bader_charge": -0.85, "relaxation_volume_Å³": 11.9, "principal_elastic_dipoles_eV": [20.9, 20.9, 20.9]}}, "pairs": [{"distance_Å": 1.81, "binding_energy_eV": {"r²SCAN": 0.611, "PBEsol": 0.808, "RPBE": 0.656}, "of_which_the_corrections_eV": {"for_images": -0.01, "to_the_densest_mesh": 0.013}, "r²SCAN": {"shared_neighbours": 0, "change_in_relaxation_volume_Å³": -1.7, "host's_largest_move_Å": 0.25, "Mn": {"neighbours_Å": "3 Rh at 2.52, 6 Rh at 2.71", "off_its_site_Å": 0.26, "Bader_charge": 1.01, "moment_μB": 3.35}, "O": {"neighbours_Å": "3 Rh at 1.93", "Bader_charge": -0.92, "moment_μB": -0.03}}}, {"distance_Å": 3.18, "binding_energy_eV": {"r²SCAN": 0.001, "PBEsol": -0.018, "RPBE": -0.005}, "of_which_the_corrections_eV": {"for_images": 0.001, "to_the_densest_mesh": 0.003}, "r²SCAN": {"shared_neighbours": 2, "change_in_relaxation_volume_Å³": 0.1, "host's_largest_move_Å": 0.27, "Mn": {"neighbours_Å": "2 Rh at 2.67, 3 Rh at 2.68, 2 Rh at 2.70, 1 Rh at 2.71, 2 Rh at 2.72, 2 Rh at 2.73", "off_its_site_Å": 0.02, "Bader_charge": 0.88, "moment_μB": 3.77}, "O": {"neighbours_Å": "4 Rh at 1.91", "Bader_charge": -0.85, "moment_μB": 0.0}}}, {"distance_Å": 4.19, "binding_energy_eV": {"r²SCAN": 0.056, "PBEsol": 0.1, "RPBE": 0.069}, "of_which_the_corrections_eV": {"for_images": -0.002, "to_the_densest_mesh": 0.005}, "r²SCAN": {"shared_neighbours": 1, "change_in_relaxation_volume_Å³": -0.3, "host's_largest_move_Å": 0.3, "Mn": {"neighbours_Å": "1 Rh at 2.52, 1 Rh at 2.62, 4 Rh at 2.66, 2 Rh at 2.68, 2 Rh at 2.72, 2 Rh at 2.75", "off_its_site_Å": 0.07, "Bader_charge": 0.88, "moment_μB": 3.66}, "O": {"neighbours_Å": "2 Rh at 1.91, 2 Rh at 1.92", "Bader_charge": -0.85, "moment_μB": -0.01}}}], "greatest_binding_energy_of_these_eV": {"r²SCAN": 0.611, "PBEsol": 0.808, "RPBE": 0.656}, "the_methods'_agreement": {"the_closest_form": "attracts in r²SCAN, PBEsol and RPBE", "each_method's_lowest_form": "attracts in r²SCAN, PBEsol and RPBE", "methods_that_prefer_another_form_than_r²SCAN's_by_over_0.02_eV": "none"}, "pairing_constant": {"about": "The number of pairs over the product of the lone guests' numbers, all three counted per host atom, in a dilute solution at equilibrium. It's summed over the listed forms that bind, each by its number of orientations, and has no vibrational or magnetic entropy, so it's good only to an order of magnitude at best. It's less sure where a lone guest rattles on its site, as F does in Cu, whose 24 orientations could as well count as one. The guests may not move fast enough to reach it.", "log10_at_100_°C": {"r²SCAN": 8.9, "PBEsol": 11.5, "RPBE": 9.5}, "log10_at_400_°C": {"r²SCAN": 5.2, "PBEsol": 6.7, "RPBE": 5.5}}, "atoms_near_r²SCAN's_lowest_pair_Å": "Mn 0.00 0.00 0.00; O -1.05 1.05 -1.05; Rh -2.19 2.19 0.00; Rh -2.19 0.00 -2.19; Rh 0.00 2.19 -2.19; Rh 1.78 0.14 1.78; Rh -0.14 -1.78 1.78; Rh 1.78 -1.78 -0.14; Rh -2.05 0.14 1.76; Rh -0.14 2.05 1.76; Rh 1.76 2.05 -0.14; Rh -2.05 -1.76 -0.14; Rh 1.76 0.14 -2.05; Rh -0.14 -1.76 -2.05; Rh -3.96 0.14 -0.14; Rh -0.14 3.96 -0.14; Rh -0.14 0.14 -3.96; Rh -2.06 2.06 -3.96; Rh -3.96 2.06 -2.06; Rh -2.06 3.96 -2.06", "run_times": ["a reference's energy against its size, by r²SCAN in VASP (1 atoms): 79 s on 32 vCPUs (AMD EPYC).", "a reference's energy against its size, by PBEsol in VASP (1 atoms): 105 s on 32 vCPUs (AMD EPYC).", "a reference's energy against its size, by RPBE in VASP (1 atoms): 43 s on 32 vCPUs (AMD EPYC).", "a relaxation by r²SCAN at the quick settings, in VASP, 10 runs (108 to 109 atoms): 1,771 to 11,060 s each on 32 vCPUs (AMD EPYC, Intel Xeon).", "the strained host, for its stiffness, by r²SCAN in VASP, 6 runs (1 atoms): 308 to 544 s each on 32 vCPUs (AMD EPYC, Intel Xeon).", "tests of the perfect cell for a distortion and a moment, by r²SCAN in VASP (108 atoms): 8,045 s on 32 vCPUs (AMD EPYC).", "a single point by r²SCAN at the final settings, and on a denser mesh with its density held, in VASP, 7 runs (108 to 109 atoms): 3,075 to 52,348 s each on 32 vCPUs (AMD EPYC, Intel Xeon).", "a search with the learned potential PET-MAD, 6 runs: 23 to 141 s each on 8 vCPUs (AMD EPYC, Intel Xeon).", "a single point by PBEsol at the final settings, in VASP, 6 runs (108 to 109 atoms): 488 to 14,665 s each on 32 vCPUs (AMD EPYC, Intel Xeon).", "a single point by RPBE at the final settings, in VASP, 6 runs (108 to 109 atoms): 757 to 19,021 s each on 32 vCPUs (AMD EPYC, Intel Xeon)."]}